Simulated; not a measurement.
{"formula": "WFeP", "space_group": "Pnma", "property": "orbital make-up of the electronic states", "method": {"name": "r²SCAN, with Löwdin's projections of the states", "program": "our DFT code", "known_error": "In our tests on 61 crystals, our DFT code and VASP agreed within 0.05 eV on a centre and 1 point on a share nine times in ten, but another choice of orbitals often changes a share by 10 to 60% of itself, and typically moves a centre by 0.1 eV, or by 0.3 for an early metal's d and 0.7 for a metal's p."}, "notes": ["Our DFT code projects the states on free atoms' orbitals, made orthogonal by Löwdin's method, and our own script averages over energy, so counts and shares are approximate.", "A shell's centre is the mean energy of the middle 80% of its filled states, over all its element's atoms, and its marks are the means around their 10% and 90% points. Its count includes its share of the bonds, so a formally empty shell has one too.", "Energies are from the Fermi level, and states are counted down to −12 eV, or −17 for W 5d and P 3p. A shell may have gaps between its marks, so its centre is a mean and needn't be a level. Weight in a distant band can pull a mark far out, and the centre too.", "Densities of states are of both spins, and are converged to about 5%, except beside narrow peaks and in dips. Those at the Fermi level are averaged over about 0.1 eV, so beside a steep edge they take in its tail.", "The rest of the states lies in shells that aren't named, such as most elements' outer s, or in no orbital, as between the atoms. Most metals' empty p shells aren't projected on, so their neighbours' counts and shares take in part of that weight.", "These states are calculated without spin–orbit coupling, which would split W 5d.", "The remaining notes are on the crystal's structure and ground state.", "r²SCAN puts the magnetic metals Cr, Fe and Co too low in energy beside many of their compounds, so one that has been made can seem unstable, most of all where that element is among its competing phases."], "caution": "The crystal's structure or ground state is in some doubt; see the notes after the results.", "structure": {"cell": {"a": 5.871, "b": 3.638, "c": 6.68}, "sites": [["W", "4c", 0.0274, 0.25, 0.1703], ["Fe", "4c", 0.1403, 0.25, 0.5643], ["P", "4c", 0.2724, 0.25, 0.8777]], "relaxed_in": "r²SCAN", "starting_structure": "a calculated one, made by putting other elements into a structure from the Materials Project or the Crystallography Open Database and relaxing it with the learned potential PET-OMat"}, "values": {"filled_shells": {"W 5d": {"electrons_per_atom": 5.2, "centre_eV": -3.65, "lower_mark_eV": -8.2, "upper_mark_eV": -0.6}, "Fe 3d": {"electrons_per_atom": 7.1, "centre_eV": -2.29, "lower_mark_eV": -5.2, "upper_mark_eV": -0.7}, "P 3p": {"electrons_per_atom": 3.5, "centre_eV": -6.3, "lower_mark_eV": -8.4, "upper_mark_eV": -3.7}}, "states_at_the_fermi_level_per_eV_per_atom": 0.43, "mean_states_per_eV_per_atom_in_ranges_from_the_fermi_level": {"−1.5 to 0 eV": 0.83, "−0.3 to 0 eV": 0.63, "0 to 0.3 eV": 0.75, "0 to 1.5 eV": 0.68}, "shares_at_the_fermi_level_percent": {"W 5d": 56, "Fe 3d": 36, "P 3p": 3, "the rest": 5}, "states_at_the_fermi_level_per_eV_per_atom_of_its_element": {"W 5d": 0.72, "Fe 3d": 0.47, "P 3p": 0.044}}, "ground_state": {"method": "r²SCAN", "program": "our DFT code", "energy_above_hull_meV_per_atom": 24, "magnetic_order": "antiferromagnetic", "kind_of_order_is_decided_in_this_method": false}, "notes_on_the_results": {"notes": ["Within 1.5 eV of the Fermi level the density of states, per eV and atom and averaged over about 0.1 eV, is highest (1.23) at −0.95 eV. It stays above half of that from −1.88 to −0.73 eV, which reaches beyond those 1.5 eV. Within 1.5 eV of the Fermi level it is lowest (0.34) at +0.50 eV.", "The remaining notes are on the crystal's structure and ground state.", "The magnetic order is undecided, since the lowest states are too close to rank with confidence. DFT often gives a metal weak moments that the real one lacks, so this one's may not be real."]}, "run_times": {"this_property": ["Our DFT code, r²SCAN single point with density of states (12 atoms, 360 k-points, 1,980-point k-mesh for the density of states, spin-polarised): 5.2 min on 16 vCPUs (Intel Xeon)."]}}